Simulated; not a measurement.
{"formula": "Zn2TeS", "space_group": "Cm", "property": "effective masses", "method": {"name": "r²SCAN without spin–orbit coupling or phonons, as the bare bands' conductivity masses, averaged over each edge's carriers at 300 K", "program": "The DFT code and BoltzTraP2 26.3.1", "known_error": "In our tests against HSE06 with spin–orbit coupling, r²SCAN's mean masses were 8% off for the electrons of 12 semiconductors and 13% off for the holes of nine, which were mostly too light."}, "notes": ["A carrier's mass is the harmonic mean over directions.", "The distance to the next band is the least at one k-point, among the states within 0.1 eV of the edge.", "Spin–orbit coupling on its heavy atoms can change the masses markedly.", "The remaining notes are on the crystal's structure and ground state.", "The gap in r²SCAN is typically 20 to 30% too narrow, by our tests."], "structure": {"cell": {"a": 13.464, "b": 4.078, "c": 7.038, "beta": 100.4}, "sites": [["Zn", "2a", 0, 0, 0], ["Zn", "2a", 0.228, 0, 0.7482], ["Zn", "2a", 0.472, 0, 0.4432], ["Zn", "2a", 0.7438, 0, 0.2032], ["Te", "2a", 0.4256, 0, 0.7915], ["Te", "2a", 0.6694, 0, 0.5257], ["S", "2a", 0.1784, 0, 0.0485], ["S", "2a", 0.9211, 0, 0.2751]], "relaxed_in": "r²SCAN", "starting_structure": "a calculated one from the Alexandria database"}, "values": {"electron_mass_mₑ": 0.17, "electron_masses_by_direction_mₑ": {"at 29° from the normal to the bc plane": 0.16, "along b": 0.17, "at 29° from c": 0.17}, "electron_density_of_states_mass_mₑ": 0.16, "effective_density_of_conduction_states_at_300_K_per_cm3": 1.6e+18, "conduction_bottom_at": "Γ", "distance_to_the_next_conduction_band_eV": 0.59, "hole_mass_mₑ": 0.42, "hole_masses_by_direction_mₑ": {"along b": 0.16, "at 22° from the normal to the ab plane": 1.1, "at 22° from a": 12}, "hole_density_of_states_mass_mₑ": 1.4, "effective_density_of_valence_states_at_300_K_per_cm3": 4.1e+19, "valence_top_at": "Γ", "distance_to_the_next_valence_band_eV": 0.3}, "ground_state": {"method": "r²SCAN", "program": "dft", "energy_above_hull_meV_per_atom": 50, "magnetic_order": "none"}, "run_times": {"this_property": ["r²SCAN single point with band energies, 2 runs (8 atoms, 60 k-points): 15 s (bands at 25 k-points) and 21 s (bands at 80 k-points) on 4 vCPUs (AMD EPYC).", "r²SCAN single point with band energies, 4 runs (8 atoms, 60 k-points): from 13 s (bands at 203 k-points) to 19 s (bands at 320 k-points) on 16 vCPUs (AMD EPYC), summing to 61 s.", "BoltzTraP2, band interpolation and Boltzmann transport (8 atoms, 4 bands, 541 irreducible k-points): 24 s on 4 vCPUs (Intel Xeon).", "Together these used 20 vCPU-minutes."]}}